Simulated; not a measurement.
{"material": "amorphous SiO₂/largely crystalline HfO₂ with an oxide layer of 50% Ag and 50% V", "family": "dipole layers between amorphous silica and largely crystalline hafnia", "design": {"dopant": "Ag", "codopant": "V", "share": 50}, "added_cations_1e14_per_cm2": {"Ag": 3.63, "V": 3.63}, "method": "Learned potentials made this structure. NEP89 quenched the two films, and PET-MAD relaxed them, and then, with every mass set to 25 u, melted the middle of the stack at 5000 K, held it at 3200 K for 4.5 ps, cooled it to 1400 K in 9 ps and then to 100 K, and relaxed it. r²SCAN at 500 eV (PAW, Γ point, dipole correction) then relaxed it for up to 12 steps, towards 0.12 eV/Å. Atoms tagged 0 stayed where the potentials put them, and those tagged 2 moved as one body. The undoped stacks' and crystalline oxides' values were calculated beforehand in the DFT code, with the same PAW files. A threshold shift is the vacuum step of a blank, which is the same stack with a layer of HfO₂, less this stack's.", "check_against_measurements": "This method missed its check: for six elements, differences between mean shifts were 0.32 V off, where 0.25 was allowed and predicting no change gives 0.44. That supports a large change's direction, and not its size. The other quantities are unchecked. No measured shift was compared for Ag. No measured shift was compared for V.", "limits": "There is no silicon channel, gate metal or fixed charge, and the layer was put at the interface by hand. The potentials have no explicit long-range electrostatics. PET-MAD's energies favour large dipoles more than r²SCAN's do, so it probably exaggerates differences between layers. The slab's free faces can set its gap. The melt's height is fixed by an assumed volume for each oxide, which the added thickness mostly repeats.", "note": "This is one small glass. Its step scatters from glass to glass by 0.6 to 1.2 V, depending on the layer, so only the mean of many is a prediction. A state's shares are as the DFT code divides it among the atoms, and another division would give other shares.", "zero_of_the_shifts": "The blank only adds HfO₂ to HfO₂, which should shift nothing, yet its vacuum step lies 0.26 ± 0.05 V from that of the stack with no layer, for an unknown cause. So the zero of these shifts is unsure by about that much, and those from the blank were mostly more negative than the measured ones.", "threshold_shift_of_all_cells_V": {"mean": -0.588, "standard_error": 0.077, "cells": 123, "mean_from_the_stack_with_no_layer": -0.32}, "r2SCAN": {"vacuum_step_hafnia_less_silica_eV": 0.708, "slab_gap_eV": 1.334, "highest_filled_state_shares": {"Si": 0.0, "O": 0.66, "Hf": 0.04, "V": 0.01, "Ag": 0.29}, "lowest_empty_state_shares": {"Si": 0.01, "O": 0.26, "Hf": 0.02, "V": 0.71, "Ag": 0.01}, "threshold_shift_V": -1.105, "largest_force_left_eV_per_angstrom": 0.135, "dopants": {"Ag": {"effective_coordination_number": 3.84, "oxygen_bond_angstrom": 2.384, "share_of_its_oxygens_on_Si": 0.47, "share_of_its_oxygens_on_Hf": 0.71}, "V": {"effective_coordination_number": 4.04, "oxygen_bond_angstrom": 1.734, "share_of_its_oxygens_on_Si": 0.13, "share_of_its_oxygens_on_Hf": 0.73}}, "Si_O_Si_bridges": 44, "oxygens_on_one_Si": 8, "O_O_bonds": 0}, "structure_from_the_learned_potentials": {"cell_angstrom": [10.5, 10.5, 30.0], "elements": "Si O O Si Si Si Si O O Si Si O Si O O O O O O Si O O Si O O O O Si O Si O Si O O O O O O Si O O O Si O Si O Si Si O Si O Si Si O O Si O O O O O O O Si O Si O O O O O O O O O O Hf O O O O O O Hf Hf O Hf Hf Hf Hf O Hf O O Hf Hf Hf O O O O O O Hf Hf O O O O O O O Hf O O Hf O O O O O Hf O Hf O O O O O O O Hf O Hf O Hf Hf O O O Hf O Hf Hf O O O V O Ag O V O O Ag O Ag O V Ag O O O V", "tags": "11100111110010101000110110011010100010101011100001110010100110110111010111121121121111111211121121112122112111212211122121112212122112112111221111111111111111111111", "positions_angstrom": [[7.7, 0.054, 13.494], [4.283, 4.74, 10.587], [2.318, 8.456, 11.217], [3.596, 3.694, 6.606], [5.059, 10.08, 8.426], [9.428, 3.587, 11.984], [1.948, 6.948, 11.728], [8.138, 0.239, 11.882], [1.963, 10.471, 18.179], [0.368, 1.106, 13.037], [6.963, 6.134, 8.193], [6.933, 4.547, 8.484], [9.416, 10.053, 11.078], [4.485, 0.013, 5.215], [3.661, 3.221, 12.596], [4.47, 0.942, 7.729], [1.542, 1.879, 12.271], [0.477, 1.61, 7.872], [4.698, 9.013, 7.278], [1.615, 8.083, 7.064], [2.973, 5.988, 12.565], [10.065, 5.745, 9.334], [4.222, 6.594, 6.558], [0.29, 4.155, 11.328], [8.305, 3.579, 10.763], [10.227, 4.294, 7.215], [6.672, 10.283, 8.592], [3.692, 9.372, 11.361], [0.582, 6.892, 12.636], [5.058, 1.201, 6.212], [8.183, 1.108, 14.616], [3.952, 9.093, 5.814], [9.983, 0.22, 9.717], [4.401, 7.62, 5.278], [2.312, 8.982, 5.855], [0.42, 6.954, 6.992], [0.619, 0.784, 14.592], [8.428, 6.353, 7.49], [4.362, 3.408, 9.659], [5.656, 6.439, 7.301], [0.052, 10.201, 12.252], [4.059, 3.789, 8.153], [3.038, 1.931, 11.773], [3.342, 2.282, 10.218], [7.365, 3.313, 9.446], [4.502, 2.638, 5.762], [7.608, 0.792, 7.693], [0.862, 3.185, 7.69], [8.03, 2.126, 8.564], [7.815, 7.537, 10.927], [9.659, 2.172, 12.704], [0.776, 4.94, 10.035], [9.959, 5.845, 7.731], [2.048, 3.235, 6.589], [9.014, 8.578, 10.575], [10.395, 0.1, 8.126], [7.111, 6.904, 9.603], [1.39, 3.783, 9.116], [3.802, 5.15, 5.957], [4.396, 9.628, 9.867], [3.551, 0.405, 11.951], [8.996, 0.065, 7.264], [9.517, 6.695, 14.713], [3.987, 4.789, 12.185], [0.916, 9.347, 7.865], [9.672, 6.233, 13.091], [5.872, 2.769, 9.911], [4.322, 8.573, 12.585], [6.688, 1.162, 6.377], [1.809, 6.113, 10.353], [2.917, 7.122, 7.473], [6.638, 8.171, 11.737], [3.722, 7.668, 21.364], [1.484, 3.709, 20.13], [9.025, 7.499, 20.9], [6.746, 0.338, 24.785], [7.562, 3.439, 19.111], [5.292, 5.203, 13.039], [8.676, 6.114, 23.145], [4.639, 5.823, 16.924], [7.346, 2.41, 17.452], [9.94, 4.074, 22.403], [3.888, 2.366, 20.781], [5.882, 10.266, 19.877], [1.127, 1.095, 16.633], [6.174, 6.173, 21.904], [3.048, 1.479, 19.182], [5.143, 6.876, 20.261], [0.215, 2.394, 21.368], [5.273, 5.914, 23.654], [7.715, 4.343, 15.381], [5.559, 2.446, 21.937], [7.0, 5.465, 19.461], [3.586, 9.506, 23.613], [2.607, 8.829, 19.33], [10.339, 5.998, 21.83], [7.612, 7.692, 22.438], [3.708, 10.225, 20.584], [1.072, 8.418, 20.355], [5.317, 8.607, 15.496], [6.658, 4.916, 24.628], [2.61, 8.372, 16.989], [0.378, 7.615, 22.909], [5.506, 9.957, 23.594], [3.32, 5.064, 18.183], [6.485, 8.462, 20.826], [7.42, 2.781, 22.695], [4.15, 4.952, 20.058], [7.618, 6.944, 16.955], [9.769, 0.265, 17.092], [1.998, 2.577, 22.529], [4.728, 0.635, 18.458], [2.75, 0.649, 22.357], [6.071, 7.985, 23.765], [6.828, 6.466, 14.45], [8.668, 6.502, 18.976], [9.391, 2.845, 19.726], [6.391, 0.37, 21.977], [4.632, 4.201, 22.631], [3.352, 6.951, 18.92], [3.519, 6.646, 24.156], [2.903, 4.161, 21.549], [1.417, 5.349, 17.662], [5.986, 8.424, 13.61], [8.554, 9.372, 23.056], [9.898, 0.906, 22.5], [10.327, 2.792, 16.522], [8.91, 2.501, 24.734], [9.5, 8.215, 18.144], [1.846, 5.74, 22.122], [4.466, 1.392, 23.181], [8.504, 2.52, 15.944], [5.327, 3.199, 15.053], [8.188, 1.03, 23.615], [8.93, 4.778, 17.762], [10.262, 9.34, 21.752], [8.312, 4.157, 23.83], [9.542, 10.279, 19.982], [1.499, 0.999, 20.622], [6.478, 2.136, 20.102], [2.469, 7.773, 22.912], [1.464, 9.704, 22.661], [4.444, 7.776, 17.044], [0.246, 3.959, 18.42], [9.384, 4.63, 13.257], [10.155, 5.526, 19.824], [8.039, 9.038, 13.961], [6.314, 4.226, 14.095], [4.143, 3.145, 17.794], [0.901, 7.156, 16.365], [1.684, 2.474, 17.982], [9.067, 9.859, 18.444], [3.074, 1.439, 15.817], [6.986, 3.194, 13.083], [9.907, 9.199, 15.221], [2.816, 4.13, 15.711], [5.943, 1.39, 11.692], [8.566, 6.51, 11.957], [8.008, 6.132, 15.592], [5.114, 0.181, 16.315], [7.391, 10.075, 18.469], [6.078, 0.006, 13.483], [5.131, 8.531, 18.798], [3.841, 2.958, 16.078]]}, "structure_after_r2SCAN": {"cell_angstrom": [10.5, 10.5, 30.0], "elements": "Si O O Si Si Si Si O O Si Si O Si O O O O O O Si O O Si O O O O Si O Si O Si O O O O O O Si O O O Si O Si O Si Si O Si O Si Si O O Si O O O O O O O Si O Si O O O O O O O O O O Hf O O O O O O Hf Hf O Hf Hf Hf Hf O Hf O O Hf Hf Hf O O O O O O Hf Hf O O O O O O O Hf O O Hf O O O O O Hf O Hf O O O O O O O Hf O Hf O Hf Hf O O O Hf O Hf Hf O O O V O Ag O V O O Ag O Ag O V Ag O O O V", "tags": "11100111110010101000110110011010100010101011100001110010100110110111010111121121121111111211121121112122112111212211122121112212122112112111221111111111111111111111", "positions_angstrom": [[7.594, -0.023, 13.327], [4.241, 4.731, 10.629], [2.27, 8.496, 11.205], [3.596, 3.694, 6.606], [5.059, 10.08, 8.426], [9.437, 3.664, 11.922], [1.862, 6.987, 11.674], [8.093, 0.235, 11.746], [1.769, 10.685, 17.942], [0.299, 1.155, 12.914], [6.963, 6.134, 8.193], [6.933, 4.547, 8.484], [9.39, 10.037, 11.025], [4.485, 0.013, 5.215], [3.568, 3.214, 12.604], [4.47, 0.942, 7.729], [1.482, 1.846, 12.094], [0.477, 1.61, 7.872], [4.698, 9.013, 7.278], [1.615, 8.083, 7.064], [2.771, 5.938, 12.535], [10.05, 5.734, 9.329], [4.222, 6.594, 6.558], [0.34, 4.206, 11.326], [8.362, 3.654, 10.674], [10.227, 4.294, 7.215], [6.672, 10.283, 8.592], [3.686, 9.35, 11.361], [0.452, 6.981, 12.513], [5.058, 1.201, 6.212], [8.066, 1.078, 14.402], [3.952, 9.093, 5.814], [9.999, 0.228, 9.702], [4.401, 7.62, 5.278], [2.312, 8.982, 5.855], [0.42, 6.954, 6.992], [0.528, 0.921, 14.485], [8.428, 6.353, 7.49], [4.362, 3.423, 9.674], [5.656, 6.439, 7.301], [-0.016, 10.202, 12.231], [4.059, 3.789, 8.153], [3.02, 1.903, 11.751], [3.38, 2.253, 10.206], [7.371, 3.323, 9.434], [4.502, 2.638, 5.762], [7.608, 0.792, 7.693], [0.862, 3.185, 7.69], [8.03, 2.126, 8.564], [7.768, 7.608, 10.877], [9.606, 2.224, 12.596], [0.795, 4.968, 10.014], [9.959, 5.845, 7.731], [2.048, 3.235, 6.589], [9.034, 8.557, 10.497], [10.395, 0.1, 8.126], [7.083, 6.908, 9.587], [1.39, 3.783, 9.116], [3.802, 5.15, 5.957], [4.373, 9.641, 9.854], [3.515, 0.373, 11.973], [8.996, 0.065, 7.264], [9.494, 6.739, 14.683], [3.879, 4.799, 12.227], [0.916, 9.347, 7.865], [9.578, 6.308, 13.058], [5.884, 2.802, 9.924], [4.307, 8.442, 12.518], [6.688, 1.162, 6.377], [1.799, 6.183, 10.265], [2.917, 7.122, 7.473], [6.594, 8.362, 11.577], [3.5, 7.887, 21.027], [1.202, 3.978, 19.894], [8.842, 7.748, 20.612], [6.542, 0.543, 24.49], [7.323, 3.625, 18.88], [5.098, 5.344, 13.128], [8.472, 6.32, 22.85], [4.585, 6.069, 16.681], [7.239, 2.593, 17.244], [9.736, 4.279, 22.109], [3.683, 2.576, 20.504], [5.688, 10.414, 19.633], [1.048, 1.369, 16.452], [5.955, 6.376, 21.597], [2.977, 1.645, 18.896], [4.92, 7.042, 19.958], [0.011, 2.601, 21.062], [5.07, 6.12, 23.36], [7.722, 4.284, 15.259], [5.344, 2.676, 21.681], [6.876, 5.677, 19.112], [3.382, 9.711, 23.318], [2.416, 8.988, 19.047], [10.145, 6.194, 21.531], [7.409, 7.898, 22.144], [3.543, 10.432, 20.276], [0.872, 8.622, 20.065], [5.314, 8.74, 15.29], [6.454, 5.121, 24.334], [2.464, 8.625, 16.656], [0.174, 7.82, 22.614], [5.302, 10.162, 23.3], [3.209, 5.227, 17.803], [6.323, 8.629, 20.506], [7.216, 2.986, 22.4], [3.954, 5.142, 19.745], [7.462, 7.269, 16.718], [9.529, 0.688, 16.863], [1.794, 2.783, 22.235], [4.621, 0.786, 18.139], [2.546, 0.854, 22.063], [5.868, 8.19, 23.47], [6.881, 6.3, 14.391], [8.47, 6.863, 18.721], [9.187, 3.119, 19.389], [6.188, 0.575, 21.683], [4.428, 4.406, 22.337], [3.137, 7.122, 18.575], [3.316, 6.851, 23.862], [2.689, 4.366, 21.244], [1.297, 5.556, 17.35], [6.007, 8.214, 13.506], [8.351, 9.577, 22.761], [9.695, 1.111, 22.205], [10.239, 3.07, 16.297], [8.707, 2.707, 24.44], [9.37, 8.557, 17.872], [1.643, 5.946, 21.828], [4.262, 1.597, 22.886], [8.471, 2.41, 15.789], [5.344, 3.184, 14.921], [7.984, 1.235, 23.321], [8.895, 5.315, 17.221], [10.058, 9.563, 21.48], [8.108, 4.362, 23.535], [9.342, 10.568, 19.724], [1.329, 1.23, 20.332], [6.269, 2.367, 19.853], [2.266, 7.978, 22.618], [1.261, 9.91, 22.366], [4.297, 8.005, 16.776], [0.115, 4.222, 18.122], [9.371, 4.701, 13.175], [9.901, 5.768, 19.484], [7.994, 8.981, 13.818], [6.321, 4.36, 14.04], [4.159, 3.311, 17.599], [0.93, 7.32, 15.929], [1.643, 2.775, 17.772], [8.882, 10.163, 18.175], [2.978, 1.596, 15.668], [6.921, 3.448, 12.871], [9.874, 9.347, 15.035], [2.89, 4.323, 15.569], [5.875, 1.434, 11.703], [8.412, 6.591, 11.981], [8.091, 6.121, 15.714], [5.411, 0.424, 16.033], [7.2, 10.254, 18.195], [5.987, -0.08, 13.327], [4.916, 8.72, 18.554], [3.848, 3.061, 15.903]]}, "run_times": ["melt and quench of 2 cells with the learned potential PET-MAD, 64 runs (164 atoms): 2,254 to 5,257 s each on 4 vCPUs (AMD EPYC, Intel Xeon).", "r²SCAN relaxation, 126 runs (164 atoms): 85 to 1,202 s each on 16 vCPUs (AMD EPYC, Intel Xeon).", "HSE06 single point, 4 runs (164 atoms): 884 to 1,703 s each on 16 vCPUs (Intel Xeon)."]}